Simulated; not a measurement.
{"formula": "GeAsP", "space_group": "C2", "property": "Pockels effect", "method": {"name": "r²SCAN perturbation theory for χ⁽²⁾, the Raman tensors and the Born charges, and r²SCAN+rVV10 finite displacements for the vibrations at Γ, in a clamped cell at 0 K and at low optical frequency", "program": "The DFT code, with our own scripts for combining those by Veithen, Gonze and Ghosez's formula", "known_error": "In our tests on ten bulk crystals with gaps over 1.5 eV in r²SCAN, a main entry was typically 16% from the measured one and 0.6 to 1.3 times it, but three or four times off against films of AlN and GaN, and other entries were rougher."}, "notes": ["r is in Voigt's notation, with x along a, y along b and z normal to both. Symmetry gives the entries that aren't listed, and all change sign in the inverted crystal.", "Each largest value is over all polarisations of the light and directions of the field. The field's sense, which isn't given, is the one that makes r positive, and its parts' signs follow that.", "A field E changes the refractive index n by −n³rE/2.", "The electrons' and the ions' parts are given for the six largest entries only.", "The remaining notes are on the crystal's structure and ground state.", "The gap in r²SCAN+rVV10 is typically 20 to 30% too narrow, by our tests."], "structure": {"cell": {"a": 12.807, "b": 5.036, "c": 5.041, "beta": 110.36}, "sites": [["Ge", "4c", 0.2499, 0, 0.246], ["As", "4c", 0.1217, 0.6594, 0.2969], ["P", "4c", 0.1329, 0.3314, 0.9783]], "relaxed_in": "r²SCAN+rVV10", "starting_structure": "a calculated one from the Alexandria database"}, "values": {"largest_r_pm_per_V": 2.22, "largest_n3r_pm_per_V": 60.7, "largest_n3r_over_the_permittivity_along_the_field_pm_per_V": 5.99, "of_the_largest_r": {"light_polarised": "at θ = 42° from z and φ = 56° from x", "field": "at θ = 40° from z and φ = 88° from x", "electrons_part_pm_per_V": 1.93, "ions_part_pm_per_V": 0.29, "clamped_permittivity_along_the_field": 10.3, "vibrations_that_give_most": [{"frequency_cm-1": 216, "part_pm_per_V": 0.47, "kinetic_energy": "38% on P, 31% on As and 31% on Ge"}, {"frequency_cm-1": 154, "part_pm_per_V": -0.35, "kinetic_energy": "77% on As and 15% on Ge"}, {"frequency_cm-1": 125, "part_pm_per_V": 0.21, "kinetic_energy": "42% on As, 41% on Ge and 17% on P"}]}, "of_the_largest_n3r_over_the_permittivity": {"light_polarised": "at θ = 36° from z and φ = 60° from x", "field": "at θ = 46° from z and φ = 71° from x", "refractive_index": 3.021, "r_pm_per_V": 2.18, "electrons_part_pm_per_V": 1.95, "ions_part_pm_per_V": 0.23, "clamped_permittivity_along_the_field": 10.0, "vibrations_that_give_most": [{"frequency_cm-1": 216, "part_pm_per_V": 0.45, "kinetic_energy": "38% on P, 31% on As and 31% on Ge"}, {"frequency_cm-1": 154, "part_pm_per_V": -0.33, "kinetic_energy": "77% on As and 15% on Ge"}]}, "r_pm_per_V": {"r32": -1.49, "r43": -1.45, "r61": 1.45, "r52": -1.34, "r12": 1.3, "r63": -1.24, "r41": -0.79, "r22": -0.11}, "electrons_parts_pm_per_V": {"r32": -1.33, "r43": -1.37, "r61": 1.06, "r52": -1.02, "r12": 1.19, "r63": -1.06}, "ions_parts_pm_per_V": {"r32": -0.16, "r43": -0.08, "r61": 0.39, "r52": -0.33, "r12": 0.11, "r63": -0.18}, "refractive_indices_for_light_polarised": {"at θ = 88° from z and φ = 0° from x": 2.834, "along b": 3.012, "at θ = 2° from z and φ = 180° from x": 3.059}}, "ground_state": {"method": "r²SCAN+rVV10", "program": "dft", "energy_above_hull_meV_per_atom": 60, "magnetic_order": "none"}, "notes_on_the_results": {"notes": ["The electrons' response keeps r²SCAN's own gap, which is about 1.8 eV on its k-mesh, though a mesh can miss the band edges. The cell is clamped, as above its acoustic resonances, so the part that a piezoelectric strain adds is left out.", "The product n³r is largest for about the same light and field as r."]}, "run_times": {"this_property": ["r²SCAN DFPT Raman tensors and χ⁽²⁾ with their ground state (6 atoms, 5×5×5 k-mesh, 7×7×7 k-mesh for the density and further k-points of its own for the field's response): 2.7 min on 16 vCPUs (Intel Xeon).", "r²SCAN+rVV10 finite-difference Γ-point phonons with their ground state (6 atoms, 120 k-points): 76 s on 16 vCPUs (Intel Xeon).", "r²SCAN DFPT permittivity and Born charges with their ground state (6 atoms, 120 k-points, 540-point k-mesh for the density and further k-points of its own for the field's response): 57 s on 16 vCPUs (Intel Xeon).", "Together these used 78 vCPU-minutes."]}}